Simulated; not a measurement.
{"formula": "Ba2Gd(CO3)2F3", "space_group": "Pbcn", "property": "infrared spectrum", "method": {"name": "r²SCAN, from the harmonic vibrations at Γ and the Born charges, with those charges from Berry phases, and with the electronic permittivity in HSE06", "program": "dft", "known_error": "In our tests of r²SCAN on 200 measured infrared and Raman lines of 41 crystals, half of the frequencies were within 1.6% and nine in ten within 7%, soft ones worst, but no intensity was compared with a measurement; none of those tests was on a magnet."}, "notes": ["In our tests HSE06's electronic permittivity was 5% below the measured one in MnO, and 7 to 25% below PBEsol+U's in four oxides.", "By symmetry, the optical modes are 20Ag + 22B1g + 20B2g + 22B3g, seen in Raman spectra alone; 21B1u + 19B2u + 21B3u, seen in infrared spectra alone; and 20Au, seen in neither.", "Only a few kinds of bond are examined in naming a mode's motion, so it may also stretch others.", "The lines are at their harmonic, transverse frequencies. Stability away from Γ wasn't calculated. Intensities are areas, averaged over directions and for a mole of the formula as it's written. A relative one has the largest as 100, and is null where symmetry forbids the line. Brackets give the direction of the field that is absorbed. Only the main shares of the kinetic energy are given.", "The remaining notes are on the crystal's structure and ground state.", "The gap in r²SCAN is typically 20 to 30% too narrow, by our tests.", "r²SCAN can choose the wrong magnetic order, or give one to a crystal that really has none."], "caution": "The crystal's structure or ground state is in some doubt; see the notes after the results.", "values": {"infrared_active_lines": 61, "strongest_line_cm-1": 1511, "its_intensity_km_per_mol": 2278, "total_intensity_km_per_mol": 8159, "highest_polar_longitudinal_frequency_cm-1": 1587, "lines": [{"frequency_cm-1": 52, "symmetry": "B1g", "relative_intensity": null, "raman_active": true, "kinetic_energy": "Gd 41%, Ba 30%, O 18%"}, {"frequency_cm-1": 60, "symmetry": "Ag", "relative_intensity": null, "raman_active": true, "kinetic_energy": "Gd 41%, Ba 32%, O 16%"}, {"frequency_cm-1": 64, "symmetry": "B3u (∥ a)", "relative_intensity": 0, "raman_active": false, "kinetic_energy": "Ba 52%, Gd 29%"}, {"frequency_cm-1": 67, "symmetry": "Au", "relative_intensity": null, "raman_active": false, "kinetic_energy": "Ba 57%, Gd 24%"}, {"frequency_cm-1": 69, "symmetry": "B3g", "relative_intensity": null, "raman_active": true, "kinetic_energy": "Ba 47%, O 27%"}, {"frequency_cm-1": 73, "symmetry": "B1u (∥ c)", "relative_intensity": 0, "raman_active": false, "kinetic_energy": "Ba 76%"}, {"frequency_cm-1": 73, "symmetry": "Au", "relative_intensity": null, "raman_active": false, "kinetic_energy": "Ba 71%, Gd 17%"}, {"frequency_cm-1": 79, "symmetry": "B1g", "relative_intensity": null, "raman_active": true, "kinetic_energy": "Ba 40%, Gd 31%, O 16%"}, {"frequency_cm-1": 79, "symmetry": "B1u (∥ c)", "relative_intensity": 0, "raman_active": false, "kinetic_energy": "Ba 48%, Gd 25%, O 17%"}, {"frequency_cm-1": 81, "symmetry": "B3g", "relative_intensity": null, "raman_active": true, "kinetic_energy": "Ba 75%"}, {"frequency_cm-1": 82, "symmetry": "B2g", "relative_intensity": null, "raman_active": true, "kinetic_energy": "Gd 49%, Ba 25%, O 18%"}, {"frequency_cm-1": 86, "symmetry": "Ag", "relative_intensity": null, "raman_active": true, "kinetic_energy": "Ba 95%"}, {"frequency_cm-1": 88, "symmetry": "B3u (∥ a)", "relative_intensity": 3, "raman_active": false, "kinetic_energy": "Ba 52%, Gd 22%, O 17%"}, {"frequency_cm-1": 92, "symmetry": "B3g", "relative_intensity": null, "raman_active": true, "kinetic_energy": "Ba 71%, Gd 21%"}, {"frequency_cm-1": 93, "symmetry": "B1g", "relative_intensity": null, "raman_active": true, "kinetic_energy": "Ba 74%, Gd 16%"}, {"frequency_cm-1": 94, "symmetry": "B1u (∥ c)", "relative_intensity": 0, "raman_active": false, "kinetic_energy": "Ba 53%, O 25%, F 16%"}, {"frequency_cm-1": 99, "symmetry": "B2u (∥ b)", "relative_intensity": 0, "raman_active": false, "kinetic_energy": "Ba 97%"}, {"frequency_cm-1": 102, "symmetry": "Au", "relative_intensity": null, "raman_active": false, "kinetic_energy": "Ba 85%"}, {"frequency_cm-1": 102, "symmetry": "B3u (∥ a)", "relative_intensity": 0, "raman_active": false, "kinetic_energy": "Ba 94%"}, {"frequency_cm-1": 102, "symmetry": "Ag", "relative_intensity": null, "raman_active": true, "kinetic_energy": "Ba 80%"}, {"frequency_cm-1": 105, "symmetry": "B2g", "relative_intensity": null, "raman_active": true, "kinetic_energy": "Ba 93%"}, {"frequency_cm-1": 106, "symmetry": "B3g", "relative_intensity": null, "raman_active": true, "kinetic_energy": "Ba 43%, Gd 26%, O 17%"}, {"frequency_cm-1": 109, "symmetry": "B1g", "relative_intensity": null, "raman_active": true, "kinetic_energy": "Ba 82%"}, {"frequency_cm-1": 111, "symmetry": "B2u (∥ b)", "relative_intensity": 3, "raman_active": false, "kinetic_energy": "Ba 52%, Gd 28%"}, {"frequency_cm-1": 111, "symmetry": "B3g", "relative_intensity": null, "raman_active": true, "kinetic_energy": "Gd 53%, Ba 22%"}, {"frequency_cm-1": 115, "symmetry": "B2g", "relative_intensity": null, "raman_active": true, "kinetic_energy": "Ba 93%"}, {"frequency_cm-1": 117, "symmetry": "Ag", "relative_intensity": null, "raman_active": true, "kinetic_energy": "Ba 59%, O 23%"}, {"frequency_cm-1": 127, "symmetry": "Au", "relative_intensity": null, "raman_active": false, "kinetic_energy": "Ba 55%, O 33%"}, {"frequency_cm-1": 129, "symmetry": "B1g", "relative_intensity": null, "raman_active": true, "kinetic_energy": "Gd 33%, O 31%, Ba 26%"}, {"frequency_cm-1": 130, "symmetry": "B3u (∥ a)", "relative_intensity": 0, "raman_active": false, "kinetic_energy": "O 44%, F 25%, Ba 15%"}, {"frequency_cm-1": 130, "symmetry": "B2g", "relative_intensity": null, "raman_active": true, "kinetic_energy": "Ba 70%, O 24%"}, {"frequency_cm-1": 132, "symmetry": "B2u (∥ b)", "relative_intensity": 0, "raman_active": false, "kinetic_energy": "Ba 60%, O 30%"}, {"frequency_cm-1": 134, "symmetry": "B1u (∥ c)", "relative_intensity": 0, "raman_active": false, "kinetic_energy": "Gd 49%, O 21%, Ba 16%"}, {"frequency_cm-1": 138, "symmetry": "B3u (∥ a)", "relative_intensity": 0, "raman_active": false, "kinetic_energy": "Gd 49%, Ba 26%"}, {"frequency_cm-1": 143, "symmetry": "B1g", "relative_intensity": null, "raman_active": true, "kinetic_energy": "Ba 32%, F 27%, O 23%"}, {"frequency_cm-1": 147, "symmetry": "B1u (∥ c)", "relative_intensity": 5, "raman_active": false, "kinetic_energy": "Ba 47%, Gd 34%"}, {"frequency_cm-1": 148, "symmetry": "B3g", "relative_intensity": null, "raman_active": true, "kinetic_energy": "O 32%, Gd 31%, Ba 29%"}, {"frequency_cm-1": 149, "symmetry": "B3u (∥ a)", "relative_intensity": 0, "raman_active": false, "kinetic_energy": "O 54%, F 31%"}, {"frequency_cm-1": 152, "symmetry": "B1g", "relative_intensity": null, "raman_active": true, "kinetic_energy": "O 52%, F 35%"}, {"frequency_cm-1": 153, "symmetry": "Ag", "relative_intensity": null, "raman_active": true, "kinetic_energy": "O 73%"}, {"frequency_cm-1": 158, "symmetry": "B2u (∥ b)", "relative_intensity": 1, "raman_active": false, "kinetic_energy": "O 61%, F 16%"}, {"frequency_cm-1": 158, "symmetry": "Au", "relative_intensity": null, "raman_active": false, "kinetic_energy": "O 58%, Ba 20%"}, {"frequency_cm-1": 161, "symmetry": "B2u (∥ b)", "relative_intensity": 0, "raman_active": false, "kinetic_energy": "O 41%, Ba 27%, F 19%"}, {"frequency_cm-1": 163, "symmetry": "B2g", "relative_intensity": null, "raman_active": true, "kinetic_energy": "O 74%", "motion": "shifts CO₃ groups"}, {"frequency_cm-1": 163, "symmetry": "Ag", "relative_intensity": null, "raman_active": true, "kinetic_energy": "O 50%, Ba 21%"}, {"frequency_cm-1": 174, "symmetry": "B3g", "relative_intensity": null, "raman_active": true, "kinetic_energy": "O 61%, F 26%", "motion": "shifts CO₃ groups"}, {"frequency_cm-1": 175, "symmetry": "B1u (∥ c)", "relative_intensity": 3, "raman_active": false, "kinetic_energy": "O 65%, F 16%", "motion": "shifts CO₃ groups"}, {"frequency_cm-1": 177, "symmetry": "Au", "relative_intensity": null, "raman_active": false, "kinetic_energy": "O 45%, F 44%"}, {"frequency_cm-1": 181, "symmetry": "B1g", "relative_intensity": null, "raman_active": true, "kinetic_energy": "O 51%, F 24%"}, {"frequency_cm-1": 182, "symmetry": "B3u (∥ a)", "relative_intensity": 2, "raman_active": false, "kinetic_energy": "O 59%, F 19%", "motion": "shifts CO₃ groups"}, {"frequency_cm-1": 185, "symmetry": "B2g", "relative_intensity": null, "raman_active": true, "kinetic_energy": "O 65%, F 21%"}, {"frequency_cm-1": 187, "symmetry": "B2u (∥ b)", "relative_intensity": 0, "raman_active": false, "kinetic_energy": "O 82%"}, {"frequency_cm-1": 189, "symmetry": "B1u (∥ c)", "relative_intensity": 0, "raman_active": false, "kinetic_energy": "F 61%, O 31%"}, {"frequency_cm-1": 190, "symmetry": "Ag", "relative_intensity": null, "raman_active": true, "kinetic_energy": "O 76%"}, {"frequency_cm-1": 195, "symmetry": "Au", "relative_intensity": null, "raman_active": false, "kinetic_energy": "O 44%, F 32%, Gd 18%"}, {"frequency_cm-1": 196, "symmetry": "B3g", "relative_intensity": null, "raman_active": true, "kinetic_energy": "F 70%, O 24%"}, {"frequency_cm-1": 196, "symmetry": "B1u (∥ c)", "relative_intensity": 4, "raman_active": false, "kinetic_energy": "F 40%, O 34%, Gd 18%"}, {"frequency_cm-1": 196, "symmetry": "B2g", "relative_intensity": null, "raman_active": true, "kinetic_energy": "O 50%, F 32%"}, {"frequency_cm-1": 198, "symmetry": "B3u (∥ a)", "relative_intensity": 20, "raman_active": false, "kinetic_energy": "F 41%, O 29%, Gd 22%"}, {"frequency_cm-1": 199, "symmetry": "B3g", "relative_intensity": null, "raman_active": true, "kinetic_energy": "F 48%, O 34%"}, {"frequency_cm-1": 201, "symmetry": "B2u (∥ b)", "relative_intensity": 20, "raman_active": false, "kinetic_energy": "O 37%, F 35%, Gd 21%"}, {"frequency_cm-1": 202, "symmetry": "B1g", "relative_intensity": null, "raman_active": true, "kinetic_energy": "F 41%, O 34%, Gd 19%"}, {"frequency_cm-1": 208, "symmetry": "Ag", "relative_intensity": null, "raman_active": true, "kinetic_energy": "O 55%, Gd 20%, F 18%"}, {"frequency_cm-1": 212, "symmetry": "B3u (∥ a)", "relative_intensity": 0, "raman_active": false, "kinetic_energy": "F 85%"}, {"frequency_cm-1": 216, "symmetry": "Ag", "relative_intensity": null, "raman_active": true, "kinetic_energy": "F 77%, O 15%"}, {"frequency_cm-1": 216, "symmetry": "B1u (∥ c)", "relative_intensity": 6, "raman_active": false, "kinetic_energy": "F 57%, O 30%"}, {"frequency_cm-1": 216, "symmetry": "Au", "relative_intensity": null, "raman_active": false, "kinetic_energy": "O 66%, F 26%"}, {"frequency_cm-1": 218, "symmetry": "B2g", "relative_intensity": null, "raman_active": true, "kinetic_energy": "F 49%, O 44%"}, {"frequency_cm-1": 221, "symmetry": "B2u (∥ b)", "relative_intensity": 0, "raman_active": false, "kinetic_energy": "F 53%, O 42%"}, {"frequency_cm-1": 223, "symmetry": "B3g", "relative_intensity": null, "raman_active": true, "kinetic_energy": "F 58%, O 36%"}, {"frequency_cm-1": 223, "symmetry": "B1g", "relative_intensity": null, "raman_active": true, "kinetic_energy": "F 70%, O 18%"}, {"frequency_cm-1": 225, "symmetry": "Ag", "relative_intensity": null, "raman_active": true, "kinetic_energy": "F 66%, O 30%"}, {"frequency_cm-1": 229, "symmetry": "Au", "relative_intensity": null, "raman_active": false, "kinetic_energy": "F 48%, O 37%, Gd 15%"}, {"frequency_cm-1": 230, "symmetry": "B3g", "relative_intensity": null, "raman_active": true, "kinetic_energy": "O 55%, F 37%"}, {"frequency_cm-1": 231, "symmetry": "B2g", "relative_intensity": null, "raman_active": true, "kinetic_energy": "F 56%, O 34%"}, {"frequency_cm-1": 232, "symmetry": "B1g", "relative_intensity": null, "raman_active": true, "kinetic_energy": "O 73%, F 17%", "motion": "stretches Gd–O"}, {"frequency_cm-1": 233, "symmetry": "B3u (∥ a)", "relative_intensity": 0, "raman_active": false, "kinetic_energy": "O 44%, F 41%"}, {"frequency_cm-1": 233, "symmetry": "B1u (∥ c)", "relative_intensity": 0, "raman_active": false, "kinetic_energy": "O 48%, F 45%"}, {"frequency_cm-1": 237, "symmetry": "B3u (∥ a)", "relative_intensity": 0, "raman_active": false, "kinetic_energy": "O 79%, F 17%", "motion": "turns CO₃ groups"}, {"frequency_cm-1": 241, "symmetry": "B1g", "relative_intensity": null, "raman_active": true, "kinetic_energy": "F 48%, O 46%"}, {"frequency_cm-1": 242, "symmetry": "B1u (∥ c)", "relative_intensity": 4, "raman_active": false, "kinetic_energy": "O 61%, F 26%", "motion": "turns CO₃ groups"}, {"frequency_cm-1": 243, "symmetry": "Au", "relative_intensity": null, "raman_active": false, "kinetic_energy": "O 75%", "motion": "shifts CO₃ groups"}, {"frequency_cm-1": 246, "symmetry": "B2g", "relative_intensity": null, "raman_active": true, "kinetic_energy": "O 77%"}, {"frequency_cm-1": 247, "symmetry": "B3g", "relative_intensity": null, "raman_active": true, "kinetic_energy": "O 64%, F 25%", "motion": "turns CO₃ groups"}, {"frequency_cm-1": 250, "symmetry": "B1u (∥ c)", "relative_intensity": 0, "raman_active": false, "kinetic_energy": "O 81%, F 15%", "motion": "turns CO₃ groups"}, {"frequency_cm-1": 254, "symmetry": "B3g", "relative_intensity": null, "raman_active": true, "kinetic_energy": "O 73%, F 22%", "motion": "turns CO₃ groups"}, {"frequency_cm-1": 255, "symmetry": "Au", "relative_intensity": null, "raman_active": false, "kinetic_energy": "O 66%, F 25%"}, {"frequency_cm-1": 258, "symmetry": "B2g", "relative_intensity": null, "raman_active": true, "kinetic_energy": "O 50%, F 26%"}, {"frequency_cm-1": 259, "symmetry": "Ag", "relative_intensity": null, "raman_active": true, "kinetic_energy": "O 57%, F 41%"}, {"frequency_cm-1": 259, "symmetry": "B3u (∥ a)", "relative_intensity": 0, "raman_active": false, "kinetic_energy": "O 57%, F 33%"}, {"frequency_cm-1": 261, "symmetry": "B2u (∥ b)", "relative_intensity": 0, "raman_active": false, "kinetic_energy": "O 76%, F 22%", "motion": "turns CO₃ groups"}, {"frequency_cm-1": 262, "symmetry": "B1u (∥ c)", "relative_intensity": 9, "raman_active": false, "kinetic_energy": "F 49%, O 44%"}, {"frequency_cm-1": 262, "symmetry": "B1g", "relative_intensity": null, "raman_active": true, "kinetic_energy": "O 73%, F 21%", "motion": "turns CO₃ groups"}, {"frequency_cm-1": 264, "symmetry": "B3u (∥ a)", "relative_intensity": 4, "raman_active": false, "kinetic_energy": "F 43%, O 40%"}, {"frequency_cm-1": 265, "symmetry": "B2u (∥ b)", "relative_intensity": 0, "raman_active": false, "kinetic_energy": "F 53%, O 38%"}, {"frequency_cm-1": 270, "symmetry": "B1g", "relative_intensity": null, "raman_active": true, "kinetic_energy": "O 61%, F 27%"}, {"frequency_cm-1": 272, "symmetry": "B3g", "relative_intensity": null, "raman_active": true, "kinetic_energy": "O 73%", "motion": "turns CO₃ groups"}, {"frequency_cm-1": 272, "symmetry": "Au", "relative_intensity": null, "raman_active": false, "kinetic_energy": "F 74%, O 18%", "motion": "stretches Gd–F"}, {"frequency_cm-1": 272, "symmetry": "B2g", "relative_intensity": null, "raman_active": true, "kinetic_energy": "O 55%, F 36%"}, {"frequency_cm-1": 274, "symmetry": "Ag", "relative_intensity": null, "raman_active": true, "kinetic_energy": "O 49%, F 42%"}, {"frequency_cm-1": 275, "symmetry": "B2u (∥ b)", "relative_intensity": 4, "raman_active": false, "kinetic_energy": "F 77%, O 19%", "motion": "stretches Gd–F"}, {"frequency_cm-1": 277, "symmetry": "Au", "relative_intensity": null, "raman_active": false, "kinetic_energy": "F 53%, O 40%"}, {"frequency_cm-1": 278, "symmetry": "B3u (∥ a)", "relative_intensity": 1, "raman_active": false, "kinetic_energy": "F 56%, O 39%", "motion": "stretches Gd–F"}, {"frequency_cm-1": 280, "symmetry": "B2g", "relative_intensity": null, "raman_active": true, "kinetic_energy": "F 84%", "motion": "stretches Gd–F"}, {"frequency_cm-1": 287, "symmetry": "B1u (∥ c)", "relative_intensity": 0, "raman_active": false, "kinetic_energy": "F 77%, O 15%", "motion": "stretches Gd–F"}, {"frequency_cm-1": 287, "symmetry": "B1g", "relative_intensity": null, "raman_active": true, "kinetic_energy": "F 68%, O 20%", "motion": "stretches Gd–F"}, {"frequency_cm-1": 288, "symmetry": "Ag", "relative_intensity": null, "raman_active": true, "kinetic_energy": "O 71%, F 24%", "motion": "turns CO₃ groups"}, {"frequency_cm-1": 293, "symmetry": "B3g", "relative_intensity": null, "raman_active": true, "kinetic_energy": "F 80%", "motion": "stretches Gd–F"}, {"frequency_cm-1": 295, "symmetry": "B2u (∥ b)", "relative_intensity": 0, "raman_active": false, "kinetic_energy": "O 78%"}, {"frequency_cm-1": 316, "symmetry": "B1g", "relative_intensity": null, "raman_active": true, "kinetic_energy": "F 87%"}, {"frequency_cm-1": 328, "symmetry": "B3g", "relative_intensity": null, "raman_active": true, "kinetic_energy": "F 75%"}, {"frequency_cm-1": 330, "symmetry": "Ag", "relative_intensity": null, "raman_active": true, "kinetic_energy": "F 87%", "motion": "stretches Gd–F"}, {"frequency_cm-1": 331, "symmetry": "B3u (∥ a)", "relative_intensity": 0, "raman_active": false, "kinetic_energy": "F 70%, O 28%"}, {"frequency_cm-1": 339, "symmetry": "B2g", "relative_intensity": null, "raman_active": true, "kinetic_energy": "F 68%, O 25%", "motion": "stretches Gd–F"}, {"frequency_cm-1": 340, "symmetry": "B1u (∥ c)", "relative_intensity": 0, "raman_active": false, "kinetic_energy": "F 62%, O 28%"}, {"frequency_cm-1": 341, "symmetry": "Au", "relative_intensity": null, "raman_active": false, "kinetic_energy": "F 65%, O 27%", "motion": "stretches Gd–F"}, {"frequency_cm-1": 342, "symmetry": "B2u (∥ b)", "relative_intensity": 2, "raman_active": false, "kinetic_energy": "F 88%", "motion": "stretches Gd–F"}, {"frequency_cm-1": 694, "symmetry": "Ag", "relative_intensity": null, "raman_active": true, "kinetic_energy": "O 94%", "motion": "bends CO₃ groups"}, {"frequency_cm-1": 694, "symmetry": "B2u (∥ b)", "relative_intensity": 0, "raman_active": false, "kinetic_energy": "O 94%", "motion": "bends CO₃ groups"}, {"frequency_cm-1": 697, "symmetry": "Au", "relative_intensity": null, "raman_active": false, "kinetic_energy": "O 94%", "motion": "bends CO₃ groups"}, {"frequency_cm-1": 698, "symmetry": "B1g", "relative_intensity": null, "raman_active": true, "kinetic_energy": "O 93%", "motion": "bends CO₃ groups"}, {"frequency_cm-1": 698, "symmetry": "B3u (∥ a)", "relative_intensity": 0, "raman_active": false, "kinetic_energy": "O 93%", "motion": "bends CO₃ groups"}, {"frequency_cm-1": 698, "symmetry": "B2g", "relative_intensity": null, "raman_active": true, "kinetic_energy": "O 94%", "motion": "bends CO₃ groups"}, {"frequency_cm-1": 699, "symmetry": "B1u (∥ c)", "relative_intensity": 0, "raman_active": false, "kinetic_energy": "O 93%", "motion": "bends CO₃ groups"}, {"frequency_cm-1": 699, "symmetry": "B3g", "relative_intensity": null, "raman_active": true, "kinetic_energy": "O 94%", "motion": "bends CO₃ groups"}, {"frequency_cm-1": 712, "symmetry": "B3u (∥ a)", "relative_intensity": 0, "raman_active": false, "kinetic_energy": "O 91%", "motion": "bends CO₃ groups"}, {"frequency_cm-1": 713, "symmetry": "B1g", "relative_intensity": null, "raman_active": true, "kinetic_energy": "O 91%", "motion": "bends CO₃ groups"}, {"frequency_cm-1": 716, "symmetry": "B3g", "relative_intensity": null, "raman_active": true, "kinetic_energy": "O 91%", "motion": "bends CO₃ groups"}, {"frequency_cm-1": 717, "symmetry": "B1u (∥ c)", "relative_intensity": 0, "raman_active": false, "kinetic_energy": "O 91%", "motion": "bends CO₃ groups"}, {"frequency_cm-1": 720, "symmetry": "B2g", "relative_intensity": null, "raman_active": true, "kinetic_energy": "O 93%", "motion": "bends CO₃ groups"}, {"frequency_cm-1": 720, "symmetry": "Au", "relative_intensity": null, "raman_active": false, "kinetic_energy": "O 93%", "motion": "bends CO₃ groups"}, {"frequency_cm-1": 728, "symmetry": "Ag", "relative_intensity": null, "raman_active": true, "kinetic_energy": "O 91%", "motion": "bends CO₃ groups"}, {"frequency_cm-1": 728, "symmetry": "B2u (∥ b)", "relative_intensity": 0, "raman_active": false, "kinetic_energy": "O 92%", "motion": "bends CO₃ groups"}, {"frequency_cm-1": 844, "symmetry": "B1u (∥ c)", "relative_intensity": 0, "raman_active": false, "kinetic_energy": "C 79%, O 21%", "motion": "bends CO₃ groups"}, {"frequency_cm-1": 844, "symmetry": "B3g", "relative_intensity": null, "raman_active": true, "kinetic_energy": "C 79%, O 21%", "motion": "bends CO₃ groups"}, {"frequency_cm-1": 846, "symmetry": "Ag", "relative_intensity": null, "raman_active": true, "kinetic_energy": "C 79%, O 21%", "motion": "bends CO₃ groups"}, {"frequency_cm-1": 846, "symmetry": "B2u (∥ b)", "relative_intensity": 5, "raman_active": false, "kinetic_energy": "C 79%, O 21%", "motion": "bends CO₃ groups"}, {"frequency_cm-1": 851, "symmetry": "B3u (∥ a)", "relative_intensity": 1, "raman_active": false, "kinetic_energy": "C 78%, O 22%", "motion": "bends CO₃ groups"}, {"frequency_cm-1": 851, "symmetry": "B1g", "relative_intensity": null, "raman_active": true, "kinetic_energy": "C 78%, O 22%", "motion": "bends CO₃ groups"}, {"frequency_cm-1": 855, "symmetry": "B2g", "relative_intensity": null, "raman_active": true, "kinetic_energy": "C 78%, O 22%", "motion": "bends CO₃ groups"}, {"frequency_cm-1": 855, "symmetry": "Au", "relative_intensity": null, "raman_active": false, "kinetic_energy": "C 78%, O 22%", "motion": "bends CO₃ groups"}, {"frequency_cm-1": 1086, "symmetry": "B3u (∥ a)", "relative_intensity": 0, "raman_active": false, "kinetic_energy": "O 99%", "motion": "stretches C–O symmetrically"}, {"frequency_cm-1": 1087, "symmetry": "B1g", "relative_intensity": null, "raman_active": true, "kinetic_energy": "O 99%", "motion": "stretches C–O symmetrically"}, {"frequency_cm-1": 1088, "symmetry": "B1u (∥ c)", "relative_intensity": 0, "raman_active": false, "kinetic_energy": "O 99%", "motion": "stretches C–O symmetrically"}, {"frequency_cm-1": 1088, "symmetry": "B3g", "relative_intensity": null, "raman_active": true, "kinetic_energy": "O 99%", "motion": "stretches C–O symmetrically"}, {"frequency_cm-1": 1088, "symmetry": "Au", "relative_intensity": null, "raman_active": false, "kinetic_energy": "O 99%", "motion": "stretches C–O symmetrically"}, {"frequency_cm-1": 1088, "symmetry": "B2g", "relative_intensity": null, "raman_active": true, "kinetic_energy": "O 99%", "motion": "stretches C–O symmetrically"}, {"frequency_cm-1": 1089, "symmetry": "B2u (∥ b)", "relative_intensity": 0, "raman_active": false, "kinetic_energy": "O 99%", "motion": "stretches C–O symmetrically"}, {"frequency_cm-1": 1090, "symmetry": "Ag", "relative_intensity": null, "raman_active": true, "kinetic_energy": "O 99%", "motion": "stretches C–O symmetrically"}, {"frequency_cm-1": 1380, "symmetry": "Au", "relative_intensity": null, "raman_active": false, "kinetic_energy": "C 73%, O 27%", "motion": "stretches C–O antisymmetrically"}, {"frequency_cm-1": 1389, "symmetry": "B2g", "relative_intensity": null, "raman_active": true, "kinetic_energy": "C 73%, O 27%", "motion": "stretches C–O antisymmetrically"}, {"frequency_cm-1": 1391, "symmetry": "Ag", "relative_intensity": null, "raman_active": true, "kinetic_energy": "C 73%, O 27%", "motion": "stretches C–O antisymmetrically"}, {"frequency_cm-1": 1400, "symmetry": "B2u (∥ b)", "relative_intensity": 0, "raman_active": false, "kinetic_energy": "C 73%, O 27%", "motion": "stretches C–O antisymmetrically"}, {"frequency_cm-1": 1402, "symmetry": "B3u (∥ a)", "relative_intensity": 14, "raman_active": false, "kinetic_energy": "C 73%, O 27%", "motion": "stretches C–O antisymmetrically"}, {"frequency_cm-1": 1417, "symmetry": "B1u (∥ c)", "relative_intensity": 77, "raman_active": false, "kinetic_energy": "C 73%, O 27%", "motion": "stretches C–O antisymmetrically"}, {"frequency_cm-1": 1419, "symmetry": "B1g", "relative_intensity": null, "raman_active": true, "kinetic_energy": "C 72%, O 27%", "motion": "stretches C–O antisymmetrically"}, {"frequency_cm-1": 1466, "symmetry": "B3g", "relative_intensity": null, "raman_active": true, "kinetic_energy": "C 72%, O 28%", "motion": "stretches C–O antisymmetrically"}, {"frequency_cm-1": 1483, "symmetry": "B1u (∥ c)", "relative_intensity": 10, "raman_active": false, "kinetic_energy": "C 73%, O 27%", "motion": "stretches C–O antisymmetrically"}, {"frequency_cm-1": 1495, "symmetry": "Ag", "relative_intensity": null, "raman_active": true, "kinetic_energy": "C 73%, O 27%", "motion": "stretches C–O antisymmetrically"}, {"frequency_cm-1": 1499, "symmetry": "B2u (∥ b)", "relative_intensity": 48, "raman_active": false, "kinetic_energy": "C 73%, O 27%", "motion": "stretches C–O antisymmetrically"}, {"frequency_cm-1": 1502, "symmetry": "B3g", "relative_intensity": null, "raman_active": true, "kinetic_energy": "C 72%, O 28%", "motion": "stretches C–O antisymmetrically"}, {"frequency_cm-1": 1511, "symmetry": "B3u (∥ a)", "relative_intensity": 100, "raman_active": false, "kinetic_energy": "C 73%, O 27%", "motion": "stretches C–O antisymmetrically"}, {"frequency_cm-1": 1525, "symmetry": "B1g", "relative_intensity": null, "raman_active": true, "kinetic_energy": "C 73%, O 27%", "motion": "stretches C–O antisymmetrically"}, {"frequency_cm-1": 1554, "symmetry": "Au", "relative_intensity": null, "raman_active": false, "kinetic_energy": "C 72%, O 28%", "motion": "stretches C–O antisymmetrically"}, {"frequency_cm-1": 1584, "symmetry": "B2g", "relative_intensity": null, "raman_active": true, "kinetic_energy": "C 72%, O 28%", "motion": "stretches C–O antisymmetrically"}]}, "structure": {"cell": {"a": 9.521, "b": 6.97, "c": 11.871}, "sites": [["Ba", "8d", 0.1201, 0.2393, 0.0712], ["Gd", "4c", 0, 0.7734, 0.25], ["C", "8d", 0.1944, 0.4791, 0.3219], ["O", "8d", 0.0888, 0.4803, 0.8861], ["O", "8d", 0.1897, 0.4585, 0.7191], ["O", "8d", 0.2025, 0.1181, 0.8583], ["F", "4c", 0, 0.1059, 0.25], ["F", "8d", 0.0956, 0.1493, 0.5756]], "relaxed_in": "r²SCAN", "starting_structure": "a measured one from the Crystallography Open Database"}, "ground_state": {"method": "r²SCAN", "program": "dft", "energy_above_hull_meV_per_atom": 0, "magnetic_order": "ferromagnetic", "kind_of_order_is_decided_in_this_method": false}, "notes_on_the_results": {"notes": ["The Born charges, as means over directions and each element's atoms, are 2.74 for Ba, 3.73 for Gd, 2.21 for C, −1.61 for O and −1.32 for F. A line's dipole needn't follow from the mean Born charges, since their principal values run from 0.34 to 3.65 for C, from −2.96 to −0.62 for O and from −1.61 to −0.82 for F.", "The remaining notes are on the crystal's structure and ground state.", "The magnetic order is undecided, since the lowest states are too close to rank with confidence."]}, "run_times": {"this_property": ["r²SCAN finite-difference Γ-point phonons with their ground state (56 atoms, 12 k-points, spin-polarised): 21 min on 16 vCPUs (Intel Xeon).", "r²SCAN single point with Berry-phase polarisation, 43 runs (56 atoms, 24 k-points, spin-polarised): 36 s to 1.8 min each on 16 vCPUs, summing to 51 min.", "HSE06 single point (56 atoms, 4 k-points, spin-polarised): 79 s on 16 vCPUs (Intel Xeon).", "HSE06 DFPT permittivity and Born charges with their ground state (56 atoms, 4 k-points, further k-points of its own for the field's response, spin-polarised): 15 min on 32 vCPUs (Intel Xeon).", "Together these used 27 vCPU-hours."]}}